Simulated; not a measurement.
{"formula": "Y4Zr3O12", "space_group": "P-1", "property": "point defect", "of": {"defect": "interstitial O"}, "method": {"name": "HSE06 supercell at one k-point, with the atoms held where r²SCAN left them after a search in PBEsol, and corrected for its size", "program": "VASP 6.6.1, with our DFT code for the band gap and the permittivities, and pydefect 0.10.1 for the correction", "known_error": "This sort of defect wasn't checked systematically, but donors' levels deeper than 0.1 eV were 0.3 eV from measured ones on average, and anion vacancies' 0.5 eV."}, "notes": ["Charges from +2 to −2 were calculated, in a supercell of 76 atoms whose images lie 9.7 Å apart. There, at one mean-value k-point, away from Γ, VASP relaxed 16 defect structures with PBEsol, and then, with r²SCAN, the best at each charge that the defect held. A relaxation stops, often at its first step in the second functional, once it is predicted to gain under 4 meV more in the first or 8 meV in the second, and that gain is counted. One that runs out of steps may have up to 50 meV left. The size correction (after Kumagai and Oba) uses a static permittivity of 17 to 22 by axis.", "Each charge's spin was chosen at a k-point that splits degenerate levels, and in PBEsol unless another came close there, so a higher one may be the true one. Only its likeliest places were calculated, so a lower one may have been missed. Only the nearest neighbours are listed, so longer bonds may be left out.", "The remaining notes are on the crystal's structure and ground state.", "The gap in r²SCAN is typically 20 to 30% too narrow, by our tests."], "caution": "Some of these results are doubtful; see the notes after them.", "values": {"host_band_gap_eV": 5.83, "stable_charges": [1, 0, -2], "transition_levels": [{"charges": "+1/0", "above_valence_band_eV": 0.79, "below_conduction_band_eV": 5.04}, {"charges": "0/-2", "above_valence_band_eV": 2.03, "below_conduction_band_eV": 3.79}]}, "structure": {"cell": {"a": 6.318, "b": 6.37, "c": 6.552, "alpha": 99.88, "beta": 98.48, "gamma": 99.61}, "sites": [["Y", "2i", 0.3027, 0.1345, 0.6097], ["Y", "2i", 0.3871, 0.6996, 0.8659], ["Zr", "1a", 0, 0, 0], ["Zr", "2i", 0.1518, 0.6025, 0.3301], ["O", "2i", 0.0224, 0.6788, 0.8823], ["O", "2i", 0.0787, 0.9126, 0.3046], ["O", "2i", 0.1716, 0.4303, 0.5746], ["O", "2i", 0.3138, 0.0662, 0.9406], ["O", "2i", 0.4114, 0.8115, 0.5657], ["O", "2i", 0.4137, 0.5837, 0.1795]], "relaxed_in": "r²SCAN", "starting_structure": "a calculated one from the Materials Project"}, "ground_state": {"method": "r²SCAN", "program": "our DFT code", "energy_above_hull_meV_per_atom": 0, "magnetic_order": "none"}, "notes_on_the_results": {"notes": ["VASP then ran HSE06 on five of the defect's structures and on the perfect cell, with the atoms held. Those are the states that were stable in r²SCAN or might become so, and the hybrid hasn't tested any other charge. The valence-band top is the perfect cell's highest level, moved by r²SCAN's step from its k-point to the true top, and the gap of 5.8 eV is HSE06's by our DFT code.", "As the Fermi level rises through the gap, the defect's charge goes from +1 to 0, then −2. (+1/0) lies 0.79 eV above the valence-band top and 5.04 eV below the conduction-band bottom. (0/−2) lies 2.03 eV above the valence-band top and 3.79 eV below the conduction-band bottom. It takes more than one electron at once (negative U), and there the charge −1 lies 0.84 eV higher.", "Counting from the valence-band top, the study from r²SCAN's energies, in the same gap, has (+2/+1) at 0.27 eV; (+1/0) at 0.94 eV; (0/−2) at 1.95 eV.", "At a charge of −2, it has 2 Zr at 2.09 to 2.12 Å, 2 Y at 2.29 to 2.36 Å and 3 O at 2.52 Å. At a charge of 0, it has 1 O at 1.52 Å. At a charge of +1, with one unpaired electron and 71% of the atoms' spin on two O, it has 1 O at 1.45 Å.", "At a charge of +2, HSE06 leaves a force of 2.3 eV/Å, net of any in the perfect cell, on an atom of a localised state that misses being stable by 0.47 eV, so that state might gain up to some tenths of an eV by relaxing.", "HSE06 often makes so wide a gap too narrow, by a few tenths of an eV or, in the widest, by over 2 eV, so levels may lie further from one edge or both than is given, and one just inside the true gap may be missed."]}, "run_times": {"this_property": ["Our DFT code, r²SCAN single point (19 atoms, 48 k-points): 14 s on 4 vCPUs (Intel Xeon).", "Our DFT code, HSE06 single point with band energies (19 atoms, 3×3×3 k-mesh, bands at 8 k-points): 1.9 min on 16 vCPUs (Intel Xeon).", "Our DFT code, r²SCAN single point with band energies (19 atoms, 100 k-points, bands at 4 k-points): 33 s on 4 vCPUs (Intel Xeon Platinum 8488C).", "Our DFT code, r²SCAN DFPT Γ-point phonons, permittivity and Born charges with their ground state (19 atoms, 48 k-points, further k-points of its own for the field's response): 32 s on 16 vCPUs (AMD EPYC).", "pydefect, finite-size charge corrections, 19 runs: 2 to 3 s each on 4 vCPUs (AMD EPYC), summing to 45 s.", "Its runs, timed or not, include those on the perfect crystal, and the semilocal search for the defect's structures."]}}